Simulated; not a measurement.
{"material": "amorphous SiO₂/largely crystalline HfO₂ with an oxide layer of 75% Ta and 25% Mg", "family": "dipole layers between amorphous silica and largely crystalline hafnia", "design": {"dopant": "Mg", "codopant": "Ta", "share": 75}, "added_cations_1e14_per_cm2": {"Mg": 1.81, "Ta": 5.44}, "method": "Learned potentials made this structure. NEP89 quenched the two films, and PET-MAD relaxed them, and then, with every mass set to 25 u, melted the middle of the stack at 5000 K, held it at 3200 K for 4.5 ps, cooled it to 1400 K in 9 ps and then to 100 K, and relaxed it. r²SCAN at 500 eV (PAW, Γ point, dipole correction) then relaxed it for up to 12 steps, towards 0.12 eV/Å. Atoms tagged 0 stayed where the potentials put them, and those tagged 2 moved as one body. The undoped stacks' and crystalline oxides' values were calculated beforehand in the DFT code, with the same PAW files. A threshold shift is the vacuum step of a blank, which is the same stack with a layer of HfO₂, less this stack's.", "check_against_measurements": "This method missed its check: for six elements, differences between mean shifts were 0.32 V off, where 0.25 was allowed and predicting no change gives 0.44. That supports a large change's direction, and not its size. The other quantities are unchecked.", "limits": "There is no silicon channel, gate metal or fixed charge, and the layer was put at the interface by hand. The potentials have no explicit long-range electrostatics. PET-MAD's energies favour large dipoles more than r²SCAN's do, so it probably exaggerates differences between layers. The slab's free faces can set its gap. The melt's height is fixed by an assumed volume for each oxide, which the added thickness mostly repeats.", "note": "This is one small glass. Its step scatters from glass to glass by 0.6 to 1.2 V, depending on the layer, so only the mean of many is a prediction. A state's shares are as the DFT code divides it among the atoms, and another division would give other shares.", "zero_of_the_shifts": "The blank only adds HfO₂ to HfO₂, which should shift nothing, yet its vacuum step lies 0.26 ± 0.05 V from that of the stack with no layer, for an unknown cause. So the zero of these shifts is unsure by about that much, and those from the blank were mostly more negative than the measured ones. This layer's mean shift is negative from the blank and positive from the stack with no layer, so the calculation doesn't show which way it moves a threshold.", "threshold_shift_of_all_cells_V": {"mean": -0.148, "standard_error": 0.067, "cells": 127, "mean_from_the_stack_with_no_layer": 0.116}, "r2SCAN": {"vacuum_step_hafnia_less_silica_eV": -0.921, "slab_gap_eV": 3.571, "highest_filled_state_shares": {"Si": 0.0, "O": 0.95, "Hf": 0.05, "Ta": 0.0, "Mg": 0.0}, "lowest_empty_state_shares": {"Si": 0.0, "O": 0.38, "Hf": 0.14, "Ta": 0.47, "Mg": 0.01}, "threshold_shift_V": -0.695, "largest_force_left_eV_per_angstrom": 0.069, "dopants": {"Mg": {"effective_coordination_number": 3.44, "oxygen_bond_angstrom": 1.995, "share_of_its_oxygens_on_Si": 0.17, "share_of_its_oxygens_on_Hf": 0.33}, "Ta": {"effective_coordination_number": 4.99, "oxygen_bond_angstrom": 1.935, "share_of_its_oxygens_on_Si": 0.16, "share_of_its_oxygens_on_Hf": 0.64}}, "Si_O_Si_bridges": 44, "oxygens_on_one_Si": 8, "O_O_bonds": 0}, "structure_from_the_learned_potentials": {"cell_angstrom": [10.5, 10.5, 29.0], "elements": "Si O Si O O O O O O Si O O O O Si Si O Si O Si O O O O Si O Si Si O O Si O O Si Si Si O O O Si O Si O O O Si Si Si Si O O O O O O O O O O O Si Si O O Si O O Si O O O O Hf O O O O O O O O O O O Hf Hf Hf O Hf O O O O O Hf Hf O O Hf O Hf O O O Hf O O O O Hf Hf O O Hf O O O O Hf Hf O O Hf Hf O O Hf O O Hf O O O Hf Hf O O O Hf O Hf O Hf O Ta O O Mg O Ta O O O O O Mg O O O O O O Ta O O O Ta Ta Ta", "tags": "1110101011001010111000011000011000001001101011011110011011100010000111001111212221121112122211122121222212112221222121112112111221111221122122221111111111111111111111111", "positions_angstrom": [[5.966, 9.969, 10.574], [10.482, 1.071, 10.26], [2.314, 8.642, 11.644], [9.895, 1.526, 6.07], [5.543, 6.333, 17.814], [2.95, 8.216, 5.348], [3.346, 8.503, 12.904], [3.954, 6.67, 8.773], [6.997, 2.604, 12.752], [7.819, 3.704, 11.821], [7.539, 0.433, 5.302], [5.524, 9.154, 5.273], [1.352, 7.31, 11.651], [8.316, 4.594, 7.714], [8.013, 9.038, 12.257], [4.426, 3.384, 8.596], [3.837, 2.204, 12.481], [7.232, 4.5, 8.914], [2.319, 2.066, 10.329], [0.412, 2.685, 6.613], [1.203, 8.597, 7.259], [1.874, 0.763, 8.238], [1.94, 2.366, 6.197], [7.28, 5.989, 9.552], [8.105, 6.296, 10.908], [10.326, 4.081, 6.048], [7.068, 9.426, 5.743], [8.041, 10.284, 8.343], [0.317, 2.795, 8.242], [5.452, 8.596, 9.888], [0.09, 0.392, 11.754], [9.375, 7.399, 7.294], [2.1, 6.208, 6.842], [9.219, 7.242, 5.676], [4.06, 9.236, 6.003], [2.875, 1.327, 7.048], [0.191, 1.485, 12.927], [3.12, 4.274, 8.268], [8.546, 5.795, 5.351], [7.39, 1.789, 14.146], [6.5, 9.679, 12.076], [1.636, 7.568, 6.07], [7.965, 7.857, 11.14], [5.764, 4.244, 8.243], [7.608, 3.493, 10.191], [3.841, 1.869, 10.893], [8.265, 1.59, 6.179], [4.119, 8.26, 9.046], [0.508, 6.767, 10.378], [4.645, 3.057, 10.156], [7.336, 10.378, 9.787], [0.289, 7.352, 5.143], [3.415, 0.221, 6.004], [9.696, 5.929, 10.791], [2.943, 8.696, 10.109], [9.588, 9.929, 8.007], [7.443, 5.302, 12.045], [4.703, 0.51, 10.624], [9.28, 9.97, 11.902], [7.849, 1.303, 7.757], [10.303, 8.498, 8.057], [2.657, 5.803, 8.317], [1.459, 5.905, 9.4], [7.112, 9.356, 7.375], [8.732, 4.411, 6.17], [4.313, 8.902, 7.554], [8.168, 8.371, 5.142], [1.081, 1.73, 9.279], [1.438, 9.986, 11.841], [0.004, 8.095, 9.588], [4.19, 2.051, 7.693], [7.878, 3.098, 5.677], [4.321, 9.797, 18.739], [4.381, 8.972, 16.881], [0.222, 3.444, 19.62], [3.163, 0.71, 15.444], [0.73, 4.257, 23.857], [8.354, 1.634, 17.753], [4.232, 4.258, 23.857], [0.731, 9.506, 23.858], [9.483, 1.848, 21.848], [0.81, 0.802, 20.256], [3.136, 2.974, 17.743], [7.732, 9.505, 23.857], [4.356, 1.88, 16.526], [4.232, 4.586, 18.409], [5.95, 7.041, 19.783], [4.233, 9.506, 23.857], [2.402, 6.894, 19.717], [5.982, 9.823, 22.038], [5.98, 1.85, 21.848], [9.483, 9.823, 22.037], [5.095, 7.482, 14.929], [7.755, 7.402, 16.244], [8.586, 9.246, 15.255], [2.481, 8.356, 23.428], [4.228, 7.066, 23.795], [9.02, 4.415, 17.529], [9.483, 3.106, 23.43], [7.678, 0.625, 20.091], [4.232, 5.691, 22.327], [7.734, 4.257, 23.858], [7.734, 7.064, 23.798], [4.233, 1.816, 23.805], [9.499, 5.062, 19.457], [2.481, 4.575, 22.039], [4.081, 8.189, 19.837], [1.614, 4.005, 13.28], [9.483, 4.57, 22.035], [5.982, 3.106, 23.431], [9.483, 8.355, 23.429], [9.294, 9.345, 17.836], [0.732, 7.064, 23.802], [4.233, 0.444, 22.332], [2.476, 7.102, 21.844], [2.908, 0.532, 17.985], [0.733, 1.815, 23.803], [10.118, 4.883, 14.905], [7.583, 3.234, 16.622], [7.548, 10.33, 18.16], [2.484, 1.853, 21.85], [0.696, 5.909, 20.242], [9.655, 1.838, 19.563], [2.482, 3.108, 23.432], [7.988, 3.292, 19.841], [2.712, 5.791, 18.122], [2.486, 1.841, 19.557], [5.983, 4.574, 22.04], [5.983, 7.099, 21.846], [6.232, 2.317, 19.759], [6.348, 8.739, 18.755], [8.661, 2.599, 14.848], [4.361, 3.159, 19.9], [7.733, 0.441, 22.33], [0.731, 5.693, 22.328], [10.161, 10.481, 15.603], [1.671, 9.184, 16.329], [7.732, 1.814, 23.8], [0.733, 0.443, 22.331], [0.947, 2.345, 15.324], [7.734, 5.69, 22.328], [9.485, 7.099, 21.846], [5.982, 8.356, 23.428], [2.483, 9.827, 22.04], [9.106, 5.872, 16.128], [5.667, 0.882, 18.164], [4.232, 5.227, 12.898], [4.636, 7.064, 13.121], [5.893, 3.421, 17.756], [3.436, 3.735, 13.523], [7.806, 0.264, 14.059], [0.527, 1.415, 17.907], [6.274, 2.025, 15.373], [7.506, 4.967, 15.635], [10.097, 7.622, 15.642], [3.325, 9.186, 15.151], [7.683, 5.998, 20.082], [6.878, 9.641, 16.34], [1.411, 8.376, 18.885], [8.195, 8.233, 13.631], [9.339, 3.594, 12.353], [10.03, 6.542, 17.887], [10.447, 3.184, 13.879], [3.987, 3.464, 15.265], [4.361, 5.741, 20.167], [4.045, 0.625, 20.247], [1.213, 0.769, 16.321], [0.29, 8.313, 17.375], [5.887, 7.788, 16.543]]}, "structure_after_r2SCAN": {"cell_angstrom": [10.5, 10.5, 29.0], "elements": "Si O Si O O O O O O Si O O O O Si Si O Si O Si O O O O Si O Si Si O O Si O O Si Si Si O O O Si O Si O O O Si Si Si Si O O O O O O O O O O O Si Si O O Si O O Si O O O O Hf O O O O O O O O O O O Hf Hf Hf O Hf O O O O O Hf Hf O O Hf O Hf O O O Hf O O O O Hf Hf O O Hf O O O O Hf Hf O O Hf Hf O O Hf O O Hf O O O Hf Hf O O O Hf O Hf O Hf O Ta O O Mg O Ta O O O O O Mg O O O O O O Ta O O O Ta Ta Ta", "tags": "1110101011001010111000011000011000001001101011011110011011100010000111001111212221121112122211122121222212112221222121112112111221111221122122221111111111111111111111111", "positions_angstrom": [[5.939, 9.98, 10.556], [10.474, 1.069, 10.225], [2.299, 8.674, 11.606], [9.895, 1.526, 6.07], [5.521, 6.47, 17.628], [2.95, 8.216, 5.348], [3.364, 8.568, 12.84], [3.954, 6.67, 8.773], [6.978, 2.669, 12.667], [7.814, 3.75, 11.753], [7.539, 0.433, 5.302], [5.524, 9.154, 5.273], [1.357, 7.331, 11.644], [8.316, 4.594, 7.714], [7.999, 9.065, 12.191], [4.426, 3.384, 8.596], [3.84, 2.235, 12.46], [7.223, 4.527, 8.891], [2.312, 2.082, 10.318], [0.412, 2.685, 6.613], [1.203, 8.597, 7.259], [1.874, 0.763, 8.238], [1.94, 2.366, 6.197], [7.274, 6.025, 9.505], [8.102, 6.333, 10.858], [10.326, 4.081, 6.048], [7.068, 9.426, 5.743], [8.041, 10.284, 8.343], [0.317, 2.795, 8.242], [5.426, 8.59, 9.903], [0.074, 0.42, 11.727], [9.375, 7.399, 7.294], [2.1, 6.208, 6.842], [9.219, 7.242, 5.676], [4.06, 9.236, 6.003], [2.875, 1.327, 7.048], [0.173, 1.527, 12.878], [3.12, 4.274, 8.268], [8.546, 5.795, 5.351], [7.404, 1.885, 14.057], [6.472, 9.688, 12.054], [1.636, 7.568, 6.07], [7.942, 7.894, 11.07], [5.764, 4.244, 8.243], [7.596, 3.519, 10.141], [3.831, 1.878, 10.882], [8.265, 1.59, 6.179], [4.106, 8.261, 9.038], [0.517, 6.78, 10.372], [4.643, 3.062, 10.152], [7.308, 10.388, 9.773], [0.289, 7.352, 5.143], [3.415, 0.221, 6.004], [9.689, 5.963, 10.766], [2.913, 8.715, 10.068], [9.588, 9.929, 8.007], [7.435, 5.343, 11.989], [4.676, 0.513, 10.596], [9.27, 9.986, 11.846], [7.849, 1.303, 7.757], [10.303, 8.498, 8.057], [2.657, 5.803, 8.317], [1.463, 5.906, 9.402], [7.112, 9.356, 7.375], [8.732, 4.411, 6.17], [4.313, 8.902, 7.554], [8.168, 8.371, 5.142], [1.079, 1.736, 9.271], [1.419, 10.007, 11.82], [0.019, 8.11, 9.585], [4.19, 2.051, 7.693], [7.878, 3.098, 5.677], [4.288, 9.937, 18.518], [4.399, 9.108, 16.646], [0.181, 3.621, 19.447], [3.186, 0.877, 15.253], [0.701, 4.432, 23.654], [8.349, 1.781, 17.584], [4.203, 4.433, 23.654], [0.702, 9.682, 23.654], [9.454, 2.023, 21.644], [0.784, 0.968, 20.066], [3.12, 3.112, 17.556], [7.702, 9.68, 23.653], [4.376, 2.038, 16.353], [4.196, 4.745, 18.207], [5.924, 7.194, 19.585], [4.204, 9.681, 23.654], [2.384, 7.059, 19.51], [5.953, 9.998, 21.834], [5.951, 2.025, 21.645], [9.454, 9.998, 21.833], [5.221, 7.514, 14.742], [7.802, 7.546, 16.165], [8.605, 9.362, 15.136], [2.452, 8.531, 23.225], [4.199, 7.241, 23.592], [9.031, 4.584, 17.366], [9.454, 3.281, 23.227], [7.643, 0.79, 19.906], [4.203, 5.866, 22.124], [7.705, 4.432, 23.655], [7.705, 7.239, 23.594], [4.204, 1.991, 23.601], [9.492, 5.255, 19.284], [2.452, 4.75, 21.836], [4.065, 8.335, 19.618], [1.615, 4.08, 13.114], [9.454, 4.745, 21.832], [5.953, 3.281, 23.228], [9.454, 8.53, 23.225], [9.264, 9.459, 17.716], [0.703, 7.239, 23.598], [4.204, 0.619, 22.128], [2.447, 7.277, 21.64], [2.884, 0.673, 17.752], [0.704, 1.99, 23.6], [10.144, 4.997, 14.742], [7.594, 3.408, 16.488], [7.529, 10.479, 17.989], [2.455, 2.028, 21.646], [0.682, 6.087, 20.045], [9.628, 2.011, 19.383], [2.453, 3.283, 23.229], [7.935, 3.462, 19.633], [2.68, 5.95, 17.916], [2.453, 1.991, 19.352], [5.954, 4.748, 21.836], [5.954, 7.274, 21.642], [6.195, 2.475, 19.566], [6.318, 8.9, 18.581], [8.663, 2.724, 14.738], [4.321, 3.319, 19.707], [7.704, 0.616, 22.127], [0.702, 5.868, 22.124], [10.188, 10.569, 15.575], [1.722, 9.318, 16.137], [7.703, 1.989, 23.596], [0.704, 0.618, 22.128], [0.97, 2.474, 15.203], [7.705, 5.865, 22.125], [9.456, 7.274, 21.642], [5.953, 8.531, 23.224], [2.454, 10.002, 21.837], [9.139, 6.02, 15.955], [5.642, 1.026, 17.973], [4.21, 5.318, 12.672], [4.704, 7.137, 12.957], [5.868, 3.575, 17.562], [3.442, 3.848, 13.381], [7.852, 0.371, 13.947], [0.566, 1.613, 17.764], [6.281, 2.136, 15.257], [7.535, 5.119, 15.462], [10.128, 7.763, 15.456], [3.328, 9.346, 14.927], [7.663, 6.173, 19.883], [6.884, 9.773, 16.17], [1.431, 8.565, 18.681], [8.176, 8.273, 13.565], [9.344, 3.628, 12.236], [10.083, 6.704, 17.696], [10.461, 3.282, 13.77], [4.005, 3.659, 15.127], [4.33, 5.896, 19.966], [4.005, 0.761, 20.028], [1.273, 0.905, 16.209], [0.294, 8.494, 17.18], [5.909, 7.918, 16.367]]}, "run_times": ["melt and quench of 2 cells with the learned potential PET-MAD, 64 runs (169 atoms): 2,224 to 4,476 s each on 4 vCPUs (AMD EPYC, Intel Xeon).", "r²SCAN relaxation, 128 runs (169 atoms): 119 to 1,225 s each on 16 vCPUs (AMD EPYC, Intel Xeon).", "HSE06 single point, 4 runs (169 atoms): 440 to 830 s each on 16 vCPUs (AMD EPYC, Intel Xeon)."]}